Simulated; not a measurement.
{"conductor": "Ag (fcc)", "boundary": "Σ3 (441)/(225)[1-10] asymmetric tilt boundary", "disorientation_deg": 60.0, "series": ["The resistance of grain boundaries in Ag (fcc): the misorientation of the (111) twin, on other planes through [1-10]", "The resistance of the Σ3 (441)/(225)[1-10] asymmetric tilt boundary in cubic conductors"], "method": "Landauer transmission at zero bias between two semi-infinite perfect crystals, from plane-wave PAW DFT in our DFT code, in r²SCAN, PBEsol and LAK (the meta-GGA of Lebeda, Aschebrock and Kümmel), all on one structure. The junction's potential comes from a slab of 156 atoms, with about 15 Å or more of each crystal, k-points that span 38 Å or more, a Gaussian smearing of 0.1 eV and no search for lower electronic states. Each crystal's potential comes from a bulk run of its own. The plane waves fade out smoothly around 420 eV in r²SCAN, 330 eV in PBEsol and 570 eV in LAK. The conductance per area, G, is averaged over the electrons' energies at 300 K, with the atoms at rest, and is summed over 1,054 inequivalent k-points in r²SCAN, which the program refined. With G₁ and G₂ the perfect crystals' ballistic conductances, the specific resistance is 1/G − (1/G₁ + 1/G₂)/2, a formula that takes the arriving electrons' directions to be randomised. 1 fΩ m² is 10⁻¹⁵ Ω m². In r²SCAN, PBEsol and LAK we left out the program's second self-consistent run, at 300 K and on refined k-points.", "structure_found_by": "The clean boundary is flat, ordered and at 0 K. 2,736 trials on interatomic potentials, ranked by the learned potential PET-MAD, proposed its forms. r²SCAN relaxed the best in a periodic bicrystal, whose boundaries are about 14 Å apart, and this is the lowest that ended soundly, or the simplest that ties with it. It was then set between two perfect crystals at r²SCAN's lattice, which were held at the offset of that bicrystal's grains, and r²SCAN relaxed the 26 Å between them again, in a slab with about 7 Å or more of each.", "tests": "On 15 ordered grain boundaries in 11 conductors, 25 Å of each crystal in the slab changed the resistance by at most 0.5%. Relaxing a region about 10 Å thicker around each of those boundaries changed its resistance by at most 2%. As a second code, SIESTA with TBtrans repeated 200 of our smaller ordered boundaries in PBEsol, on the same structures and by the same formula. Of those, 95 had a guest, and 183 were drawn at random. It gave no result on 2 more. Our DFT code's whole resistance differed from SIESTA's by a median 1.3%, and by at most 20%.", "lab_check": "This method missed its lab check. As a share of what measured polycrystals show for each boundary crossed, which is itself uncertain by up to twofold, the median resistance of clean coincidence boundaries was about 90% in Al, 20% in Cu and 20% in Ni. Against less certain measurements it was about 50% in Au and 80% in Mo. Aluminium's coherent twin resisted 9 times as much as in its one measurement, in each of two programs. Earlier studies by this method missed too, as real boundaries in bulk metals resisted more than the calculated ones.", "results": {"r²SCAN": {"specific_resistance_fOhm_m2": 0.0876, "conductance_per_fOhm_m2": 0.8213, "perfect_crystal's_ballistic_conductance_per_fOhm_m2": {"lower grain": 0.9, "upper grain": 0.87}, "percent_of_channels_reflected": {"lower grain": 8.76, "upper grain": 5.64}, "percent_that_must_reflect_for_want_of_a_channel_at_the_same_wavevector_of_this_cell": {"lower grain": 6.0, "upper grain": 3.0}, "program's_estimate_of_the_k_sum's_error_in_the_conductance_percent": 0.4}, "PBEsol": {"specific_resistance_fOhm_m2": 0.0945, "conductance_per_fOhm_m2": 0.8142, "perfect_crystal's_ballistic_conductance_per_fOhm_m2": {"lower grain": 0.897, "upper grain": 0.868}, "percent_of_channels_reflected": {"lower grain": 9.22, "upper grain": 6.18}, "percent_that_must_reflect_for_want_of_a_channel_at_the_same_wavevector_of_this_cell": {"lower grain": 6.0, "upper grain": 3.0}, "program's_estimate_of_the_k_sum's_error_in_the_conductance_percent": 0.2}, "LAK": {"specific_resistance_fOhm_m2": 0.0868, "conductance_per_fOhm_m2": 0.8221, "perfect_crystal's_ballistic_conductance_per_fOhm_m2": {"lower grain": 0.901, "upper grain": 0.871}, "percent_of_channels_reflected": {"lower grain": 8.7, "upper grain": 5.56}, "percent_that_must_reflect_for_want_of_a_channel_at_the_same_wavevector_of_this_cell": {"lower grain": 6.0, "upper grain": 3.0}, "program's_estimate_of_the_k_sum's_error_in_the_conductance_percent": 0.2}}, "range_across_methods_as_percent_of_their_mean": 8.7, "resistivity_that_one_such_boundary_across_a_line_every_10_nm_would_add_uOhm_cm": {"r²SCAN": 0.876, "PBEsol": 0.945, "LAK": 0.868}, "copper_calculated_likewise": {"boundary": "Σ5 (210)[001] symmetric tilt boundary", "specific_resistance_fOhm_m2": {"r²SCAN": 0.142, "PBEsol": 0.14, "LAK": 0.146}, "this_boundary's_over_that": {"r²SCAN": 0.62, "PBEsol": 0.67, "LAK": 0.59}}, "the_boundary": {"about": "In r²SCAN, for the clean boundary in the periodic bicrystal. A bond joins atoms within 3.5 Å. An atom is disturbed if its neighbours lie, as a root mean square, over a tenth of the shortest bond from their places in either grain. So small an energy is sensitive to the k-points. ", "lattice_constants_A": [4.105, 4.105, 4.105], "energy_J_m2": 0.212, "excess_volume_A3_per_A2": 0.13, "repeat's_area_A2": 48.4, "the_boundary's_plane_is": "no mirror or glide plane", "disturbed_atoms_per_nm2": 22.7, "net_bonds_missing_per_nm2": 4.1, "shortest_distances_A": {"bicrystal": {"Ag–Ag": 2.79}, "bulk": {"Ag–Ag": 2.9}}}, "its_electrons": {"method": "r²SCAN", "percent_reflected_at_0.15_eV_below_the_Fermi_level_at_it_and_0.15_eV_above": [6.5, 7.2, 7.8], "least_and_most_Bader_charge_e": {"between_the_crystals": {"Ag": [-0.02, 0.01]}, "in_the_lower_crystal": {"Ag": 0.0}}}, "structure": {"repeat_in_the_plane_A": [[2.9027, 0.0, 0.0], [0.0, 16.6748, 0.0]], "lower_crystal": {"fills_the_heights_below_A": 0.415, "vectors_A": [[-2.9027, 0.0, 0.0], [0.0, -16.6748, 0.0], [1.4514, 6.3162, 0.3573]], "atoms_A": [["Ag", 0.726, 5.179, 6.311]]}, "atoms_between_A": [["Ag", 0.726, 4.163, 0.592], ["Ag", 2.177, 10.488, 0.944], ["Ag", 0.726, 0.122, 1.308], ["Ag", 2.177, 6.437, 1.661], ["Ag", 0.726, 12.764, 2.022], ["Ag", 2.177, 2.384, 2.384], ["Ag", 0.726, 8.721, 2.728], ["Ag", 2.177, 15.03, 3.098], ["Ag", 0.726, 4.653, 3.446], ["Ag", 2.177, 11.006, 3.799], ["Ag", 0.726, 0.61, 4.177], ["Ag", 2.177, 6.939, 4.498], ["Ag", 0.726, 13.279, 4.89], ["Ag", 2.177, 2.862, 5.246], ["Ag", 0.726, 9.24, 5.568], ["Ag", 2.177, 15.533, 5.979], ["Ag", 0.726, 5.137, 6.279], ["Ag", 2.177, 11.53, 6.66], ["Ag", 0.726, 1.091, 7.067], ["Ag", 2.177, 7.442, 7.312], ["Ag", 0.726, 13.813, 7.782], ["Ag", 2.177, 3.33, 8.094], ["Ag", 0.726, 9.734, 8.401], ["Ag", 2.177, 16.074, 8.913], ["Ag", 0.726, 5.635, 9.071], ["Ag", 2.177, 12.027, 9.512], ["Ag", 0.726, 1.596, 10.037], ["Ag", 2.177, 7.893, 10.128], ["Ag", 0.726, 14.356, 10.668], ["Ag", 2.177, 3.889, 10.885], ["Ag", 0.726, 10.137, 11.218], ["Ag", 0.726, 6.08, 11.905], ["Ag", 2.177, 0.081, 12.038], ["Ag", 2.177, 12.38, 12.31], ["Ag", 2.177, 8.259, 12.965], ["Ag", 0.726, 2.8, 13.051], ["Ag", 0.726, 14.61, 13.446], ["Ag", 0.726, 10.446, 14.045], ["Ag", 2.177, 5.258, 14.199], ["Ag", 0.726, 0.481, 14.611], ["Ag", 2.177, 12.638, 15.126], ["Ag", 0.726, 7.609, 15.33], ["Ag", 2.177, 2.799, 15.621], ["Ag", 0.726, 14.803, 16.241], ["Ag", 2.177, 9.911, 16.455], ["Ag", 0.726, 5.091, 16.725], ["Ag", 2.177, 0.38, 17.17], ["Ag", 0.726, 12.187, 17.571], ["Ag", 2.177, 7.372, 17.837], ["Ag", 0.726, 2.628, 18.189], ["Ag", 2.177, 14.472, 18.673], ["Ag", 0.726, 9.647, 18.948], ["Ag", 2.177, 4.879, 19.265], ["Ag", 0.726, 0.091, 19.665], ["Ag", 2.177, 11.926, 20.052], ["Ag", 0.726, 7.137, 20.36], ["Ag", 2.177, 2.36, 20.71], ["Ag", 0.726, 14.215, 21.133], ["Ag", 2.177, 9.405, 21.453], ["Ag", 0.726, 4.622, 21.785], ["Ag", 2.177, 16.501, 22.161], ["Ag", 0.726, 11.682, 22.543], ["Ag", 2.177, 6.886, 22.872], ["Ag", 0.726, 2.097, 23.222], ["Ag", 2.177, 13.966, 23.611], ["Ag", 0.726, 9.156, 23.951], ["Ag", 2.177, 4.364, 24.294], ["Ag", 0.726, 16.244, 24.661], ["Ag", 2.177, 11.432, 25.031], ["Ag", 0.726, 6.632, 25.378], ["Ag", 2.177, 1.838, 25.732], ["Ag", 0.726, 13.709, 26.099]], "upper_crystal": {"fills_the_heights_above_A": 26.27, "vectors_A": [[2.9027, 0.0, 0.0], [0.0, 16.6748, 0.0], [-1.4514, -4.8003, 0.3573]], "atoms_A": [["Ag", 2.177, 11.94, 20.017]]}}, "run_times": ["r²SCAN relaxation between two leads, in our DFT code (112 atoms): 449 s on 32 vCPUs (AMD EPYC 9755).", "r²SCAN transmission in our DFT code (156 atoms): 229 s on one H100.", "PBEsol transmission in our DFT code (156 atoms): 211 s on one H100.", "LAK transmission in our DFT code (156 atoms): 293 s on one H100."]}